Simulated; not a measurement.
{"formula": "Ag2Sc2NpSe6", "space_group": "C2/m", "property": "effective masses", "method": {"name": "r²SCAN+rVV10 without spin–orbit coupling or phonons, as the bare bands' conductivity masses, averaged over each edge's carriers at 300 K", "program": "The DFT code and BoltzTraP2 26.3.1", "known_error": "We have no test on magnets or on bands as narrow as its electrons', whose masses depend strongly on the functional, and whose real carriers often hop as small polarons."}, "notes": ["A carrier's mass is the harmonic mean over directions.", "The distance to the next band is the least at one k-point, among the states within 0.1 eV of the edge.", "The moments are held in their order, which a real crystal may have lost at 300 K. Another order, even of nearly the same energy, can halve or double a heavy mass.", "In reality an actinide's 5f bands are much changed by spin–orbit coupling and by correlation, which are left out, so the figures for any edge that is made of them are only a rough guide.", "The remaining notes are on the crystal's structure and ground state.", "A partly filled 5f shell has several states in r²SCAN, and a calculation can end in one that is up to 0.1 eV per atom above the lowest, with another gap and another ranking of the magnetic orders.", "The ground state's moments on neptunium are the spins alone, without the orbital moments that spin–orbit coupling brings. The real moments on neptunium, and their order, may be quite different, or they may vanish.", "r²SCAN puts the filled 5f levels of neptunium too high and the empty ones too low, so the real gap may be much wider than r²SCAN's.", "r²SCAN+rVV10 can choose the wrong magnetic order, or give one to a crystal that really has none."], "caution": "Some of these results are doubtful; see the notes after them.", "values": {"electron_mass_mₑ": 5.6, "electron_masses_by_direction_mₑ": {"along b": 3.2, "at 3° from the normal to the bc plane": 6.1, "at 3° from c": 17}, "electron_density_of_states_mass_mₑ": 7.3, "effective_density_of_conduction_states_at_300_K_per_cm3": 5e+20, "distance_to_the_next_conduction_band_of_its_spin_eV": 0.0, "hole_mass_mₑ": 0.8, "hole_masses_by_direction_mₑ": {"at 5° from c": 0.57, "at 5° from the normal to the bc plane": 0.75, "along b": 1.6}, "hole_density_of_states_mass_mₑ": 1.3, "effective_density_of_valence_states_at_300_K_per_cm3": 3.8e+19, "distance_to_the_next_valence_band_of_its_spin_eV": 0.08}, "structure": {"cell": {"a": 6.849, "b": 11.987, "c": 6.685, "beta": 102.45}, "sites": [["Ag", "4g", 0, 0.1229, 0], ["Sc", "4h", 0, 0.3325, 0.5], ["Np", "2c", 0, 0, 0.5], ["Se", "4i", 0.2995, 0, 0.2676], ["Se", "8j", 0.2218, 0.1739, 0.7327]], "relaxed_in": "r²SCAN+rVV10", "starting_structure": "a calculated one from the Alexandria database"}, "ground_state": {"method": "r²SCAN+rVV10", "program": "dft", "energy_above_hull_meV_per_atom": 39, "magnetic_order": "antiferromagnetic"}, "notes_on_the_results": {"notes": ["The gap of these bands, 0.99 eV, is well under HSE06's, 1.77, so their edges may be other states than the real ones, or have other shapes.", "The magnetic cell is twice as large as the crystal's primitive cell. That folds the bands, so the next band can be the same one, brought from another wavevector."]}, "run_times": {"this_property": ["r²SCAN+rVV10 single point with band energies, 7 runs (22 atoms, 96 k-points, spin-polarised): from 3.2 min (bands at 70 k-points) to 13 min (bands at 320 k-points) on 16 vCPUs, summing to 47 min.", "BoltzTraP2, band interpolation and Boltzmann transport (22 atoms, 16 bands, 560 irreducible k-points): 23 s on 4 vCPUs (Intel Xeon).", "Together these used 13 vCPU-hours."]}}